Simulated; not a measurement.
{"formula": "Rb4Pb9", "space_group": "P2_1/m", "property": "Bader charges", "method": {"name": "r²SCAN, with Bader's analysis of the density", "program": "our DFT code", "known_error": "In our tests on over 100 crystals, our DFT code's and VASP's mean charges of an element differed by 0.01 e in the median, and by about 0.3 e at most, in perchlorates, where our DFT code's match a calculation with all the electrons."}, "notes": ["Sites are numbered by element in the order of the structure's list, and are given only where an element's atoms differ by 0.05 e or more.", "A Bader charge is not an oxidation state: in a salt it's usually smaller, and in an alloy it also counts how the atoms share the space.", "Our own script averages the atoms' charges, and gives any maximum of the density on a bond between two like atoms of a non-metal or metalloid to those atoms.", "The values leave out spin–orbit coupling.", "The remaining notes are on the crystal's structure and ground state.", "Without spin–orbit coupling, the gap in r²SCAN of a compound of Pb, Bi or Po can be far wider than the real one, as it is in PbTe and Bi₂Te₃."], "caution": "The crystal's structure or ground state is in some doubt; see the notes after the results.", "values": {"mean_charges_e": {"Rb": 0.75, "Pb": -0.33}, "charges_of_unlike_sites_e": {"Pb1": -0.56, "Pb2": -0.28, "Pb3": -0.54, "Pb4": -0.33, "Pb5": -0.27, "Pb6": -0.23, "Pb7": -0.37, "Pb8": -0.34, "Pb9": -0.27, "Pb10": -0.22, "Pb11": -0.41, "Pb12": -0.28}, "mean_basin_volumes_Å3": {"Rb": 34.6, "Pb": 45.9}}, "structure": {"cell": {"a": 9.954, "b": 13.725, "c": 16.587, "beta": 102.84}, "sites": [["Rb", "2e", 0.1279, 0.25, 0.2049], ["Rb", "2e", 0.2619, 0.25, 0.5666], ["Rb", "4f", 0.0509, -0.0018, 0.3661], ["Rb", "4f", 0.3244, 0.5992, 0.9059], ["Rb", "4f", 0.378, 0.5735, 0.2159], ["Pb", "2e", 0.4392, 0.25, 0.9243], ["Pb", "2e", 0.5164, 0.25, 0.2505], ["Pb", "2e", 0.8326, 0.25, 0.3144], ["Pb", "2e", 0.8612, 0.25, 0.5048], ["Pb", "2e", 0.9526, 0.25, 0.9713], ["Pb", "2e", 0.948, 0.25, 0.7599], ["Pb", "4f", 0.0101, 0.065, 0.8773], ["Pb", "4f", 0.237, 0.1369, 0.7848], ["Pb", "4f", 0.2498, 0.136, 0.0211], ["Pb", "4f", 0.3076, 0.5702, 0.6209], ["Pb", "4f", 0.3923, 0.1333, 0.3799], ["Pb", "4f", 0.3883, 0.6345, 0.4545]], "relaxed_in": "r²SCAN", "starting_structure": "a measured one from the Crystallography Open Database"}, "ground_state": {"method": "r²SCAN", "program": "our DFT code", "energy_above_hull_meV_per_atom": 0, "magnetic_order": "none"}, "notes_on_the_results": {"notes": ["The remaining notes are on the crystal's structure and ground state.", "Its volume ends 6% larger than in the measured structure from which it began, which is beyond the usual error.", "The ground state's band edges weren't searched for again with spin–orbit coupling, so its gap with that may be too wide."]}, "run_times": {"this_property": ["Our DFT code, r²SCAN single point with Bader charges (52 atoms, 24 k-points): 2.8 min on 16 vCPUs (Intel Xeon)."]}}